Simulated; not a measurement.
{"material": "amorphous Zn₇₆Ga₂₄ oxide", "family": "amorphous oxide semiconductors", "design": {"base": "Zn", "second": "Ga", "second_percent": 24, "third": null, "third_percent": 0, "fourth": null, "fourth_percent": 0}, "nominal_atomic_percent": {"Ga": 11.32, "O": 52.83, "Zn": 35.85}, "method": "One cell of this glass, which learned potentials quenched from the melt and DFT then relaxed. One cell's values scatter about the glass's. Springs kept the hot anions from pairing. So fast a quench leaves more disorder than a real glass has, and the composition may really crystallise or unmix. VASP then calculated the cells in r²SCAN+rVV10 at one k-point, without spin. A cell counts as relaxed if no force is over 0.15 eV/Å. A learned potential proposes how the ions follow a strain or a field, and directions in which it slides are pinned. That can leave one cell's modulus a fifth too high. The moduli are Voigt's averages, an upper bound. Neighbours are counted within 1.32 times the cation's usual distance to its three nearest anions, and their means are over the cations. The mean bond length averages each kind of bond's median. The formation energy is from the elements' crystals and molecules, whose runs had their own cutoff and k-meshes, with no correction. The electrons' responses are plain r²SCAN's. ε∞ is from our DFT code, by perturbation theory on a 3×3×3 mesh, with the cells as VASP had relaxed them. The ions' part of κ is VASP's, with Born charges from a finite field at one k-point. The spectrum is VASP's, of independent electrons on a 3×3×3 mesh, with the empty bands raised by HSE06's shift. Tauc's line is fitted where α is 30,000 to 200,000 per cm, and no gap is given where it ends well below the cells' lowest transitions. The index is at 633 nm, from our DFT code's ε∞, with that spectrum's dispersion.", "check_against_measurements": {"summary": "Against measurements on dense films and bulk glasses of oxides and oxynitrides, this method's mean error, and its root-mean-square error in a change, were: density 1% low and 5% (45 cases); Young's modulus 18% low and 21% (29 cases); index 1% high and 3% (34 cases); dielectric constant κ 3% low and 37% (76 cases); Tauc gap 13% low and 23% (31 cases, and 1 with no value). Over amorphous materials of all sorts, they were 1% high and 2% for 50 bond lengths, and 1% high and 13% for 53 coordination numbers. No formation energy or thermal conductivity was compared. Those cases had ε∞ from VASP's finite field at one k-point, so the index and κ with our DFT code's ε∞ haven't been compared with measurements.", "properties": {"density": {"bar": "met", "least_change_taken_as_resolved": "12%"}, "Young's modulus": {"bar": "missed, with an error in a change of 21% (23% among films), against a bar of 11% and 64% for predicting no change", "least_change_taken_as_resolved": "26%"}, "refractive index": {"bar": "missed, with an error in a change of 4.1% among films, against a bar of 3.5% and 19% for predicting no change", "least_change_taken_as_resolved": "7%"}, "dielectric constant κ": {"bar": "missed, with an error in a change of 37% (45% among films), against a bar of 15% and 90% for predicting no change", "least_change_taken_as_resolved": "57%"}, "mean bond length": {"bar": "missed, with an error in a change of 2.7% among films, against a bar of 2% and 22% for predicting no change", "least_change_taken_as_resolved": "4%"}, "mean coordination number": {"bar": "missed, with an error in a change of 13% (15% among films), against a bar of 10% and 69% for predicting no change", "least_change_taken_as_resolved": "17%"}}}, "atoms_in_the_cell": {"Ga": 12, "O": 54, "Zn": 36}, "density_g_per_cm3": 5.714, "youngs_modulus_gpa": 104.931, "mean_coordination": 4.438, "mean_bond_length_angstrom": 1.969, "formation_energy_ev_per_atom": -1.685, "static_dielectric_constant": 13.887, "refractive_index": 2.093, "bulk_modulus_gpa": 108.457, "shear_modulus_gpa": 39.19, "electronic_dielectric_constant": 4.166, "hse06_gap_between_levels_at_gamma_ev": 2.368, "failures": [], "structure_from_the_learned_potential": {"cubic_cell_side_angstrom": 10.593, "positions_angstrom": {"Ga": [[5.079, 8.058, 8.798], [0.075, 4.649, 7.065], [0.458, 1.362, 7.386], [1.081, 10.166, 4.815], [8.575, 3.377, 8.632], [7.659, 4.35, 5.773], [5.783, 0.636, 8.685], [8.088, 6.753, 7.762], [6.723, 7.854, 2.68], [7.74, 8.56, 10.414], [0.138, 4.586, 2.728], [0.101, 9.139, 9.757]], "O": [[9.517, 8.009, 8.624], [1.829, 4.477, 3.521], [0.631, 1.338, 5.467], [10.522, 4.651, 0.872], [7.633, 4.06, 1.598], [2.874, 9.748, 5.234], [7.811, 8.369, 6.458], [3.912, 7.26, 9.994], [5.844, 6.338, 1.979], [10.49, 6.354, 3.268], [10.299, 1.577, 0.625], [5.574, 0.235, 6.649], [7.399, 5.702, 4.392], [1.716, 3.917, 6.486], [2.204, 2.095, 1.942], [1.651, 10.129, 10.492], [4.593, 9.823, 9.266], [6.8, 7.507, 9.13], [8.42, 6.955, 0.662], [2.937, 5.201, 0.708], [10.178, 0.103, 8.424], [4.881, 3.192, 2.444], [6.612, 3.13, 4.783], [5.5, 1.281, 0.105], [5.673, 8.272, 4.233], [0.67, 7.688, 0.34], [0.785, 10.131, 3.009], [10.021, 2.893, 3.103], [9.245, 9.539, 0.324], [4.744, 7.875, 6.993], [10.334, 2.976, 8.086], [4.283, 5.357, 4.833], [8.447, 8.189, 3.343], [3.944, 4.755, 7.907], [4.832, 2.181, 8.221], [1.855, 6.845, 5.83], [7.37, 10.326, 9.007], [5.734, 4.298, 10.054], [9.467, 3.903, 5.668], [8.524, 5.209, 8.994], [8.048, 2.428, 10.069], [8.381, 0.63, 5.35], [2.8, 7.677, 2.681], [2.305, 1.021, 7.596], [6.49, 8.958, 1.18], [7.371, 3.016, 7.291], [9.641, 6.251, 6.567], [3.53, 2.032, 4.732], [10.478, 9.095, 5.641], [3.819, 10.198, 2.224], [1.751, 8.521, 8.203], [0.849, 5.572, 8.76], [6.767, 5.613, 6.929], [2.445, 2.852, 9.749]], "Zn": [[9.227, 3.133, 1.024], [3.816, 1.424, 2.816], [4.119, 5.329, 9.732], [1.954, 9.22, 1.663], [5.813, 4.058, 8.001], [9.405, 2.158, 4.808], [0.284, 7.731, 6.983], [2.701, 10.147, 8.843], [7.108, 5.54, 0.307], [5.742, 6.469, 5.396], [2.911, 8.283, 6.56], [6.064, 9.07, 6.047], [0.404, 1.311, 2.422], [4.739, 3.54, 4.499], [8.718, 9.425, 4.809], [9.109, 6.613, 4.638], [1.77, 2.945, 4.795], [5.051, 10.123, 0.765], [3.069, 5.422, 6.336], [2.929, 2.995, 7.824], [9.806, 7.73, 1.879], [3.932, 8.942, 3.71], [9.904, 6.172, 10.099], [4.306, 2.662, 10.116], [8.665, 9.684, 7.621], [1.982, 7.054, 9.539], [3.065, 3.877, 2.08], [1.865, 6.494, 3.926], [1.393, 4.374, 10.239], [6.474, 2.777, 0.801], [1.561, 1.467, 0.145], [3.991, 6.687, 1.509], [3.734, 0.751, 6.171], [6.489, 4.651, 2.999], [8.92, 0.703, 10.084], [6.813, 1.571, 5.94]]}}, "structure_relaxed_by_dft": {"cubic_cell_side_angstrom": 10.562, "positions_angstrom": {"Ga": [[5.069, 8.022, 8.762], [0.09, 4.636, 7.043], [0.464, 1.36, 7.365], [1.071, 10.12, 4.798], [8.551, 3.364, 8.627], [7.65, 4.346, 5.747], [5.778, 0.643, 8.676], [8.063, 6.739, 7.749], [6.714, 7.824, 2.655], [7.727, 8.548, 10.376], [0.116, 4.582, 2.723], [0.115, 9.128, 9.729]], "O": [[9.475, 7.984, 8.628], [1.82, 4.456, 3.499], [0.627, 1.327, 5.44], [10.476, 4.641, 0.864], [7.617, 4.056, 1.601], [2.867, 9.716, 5.213], [7.785, 8.328, 6.442], [3.9, 7.247, 9.975], [5.823, 6.309, 1.961], [10.452, 6.353, 3.263], [10.28, 1.583, 0.603], [5.556, 0.227, 6.632], [7.383, 5.713, 4.382], [1.724, 3.893, 6.451], [2.193, 2.075, 1.937], [1.666, 10.102, 10.459], [4.585, 9.789, 9.224], [6.781, 7.461, 9.11], [8.395, 6.95, 0.689], [2.909, 5.19, 0.699], [10.152, 0.097, 8.404], [4.874, 3.16, 2.411], [6.599, 3.124, 4.746], [5.474, 1.27, 0.092], [5.662, 8.249, 4.217], [0.685, 7.669, 0.349], [0.744, 10.064, 2.991], [9.977, 2.873, 3.091], [9.241, 9.516, 0.362], [4.732, 7.832, 6.952], [10.31, 2.97, 8.074], [4.274, 5.352, 4.797], [8.427, 8.193, 3.336], [3.937, 4.761, 7.883], [4.831, 2.19, 8.175], [1.835, 6.825, 5.819], [7.367, 10.27, 8.987], [5.709, 4.277, 10.028], [9.462, 3.898, 5.634], [8.483, 5.194, 9.007], [7.986, 2.402, 10.048], [8.357, 0.621, 5.394], [2.782, 7.643, 2.677], [2.308, 1.011, 7.568], [6.468, 8.945, 1.167], [7.366, 3.007, 7.262], [9.605, 6.229, 6.565], [3.524, 2.022, 4.712], [10.43, 9.064, 5.65], [3.791, 10.149, 2.216], [1.739, 8.497, 8.184], [0.845, 5.562, 8.727], [6.742, 5.593, 6.914], [2.437, 2.846, 9.699]], "Zn": [[9.188, 3.112, 1.023], [3.812, 1.402, 2.803], [4.106, 5.315, 9.712], [1.949, 9.174, 1.65], [5.808, 4.064, 7.974], [9.367, 2.143, 4.799], [0.285, 7.697, 6.983], [2.709, 10.12, 8.811], [7.11, 5.519, 0.275], [5.721, 6.468, 5.392], [2.902, 8.261, 6.54], [6.053, 9.049, 6.014], [0.39, 1.289, 2.41], [4.717, 3.533, 4.481], [8.683, 9.411, 4.789], [9.088, 6.626, 4.638], [1.747, 2.922, 4.755], [5.008, 10.079, 0.751], [3.064, 5.413, 6.312], [2.933, 2.99, 7.776], [9.791, 7.762, 1.882], [3.916, 8.894, 3.703], [9.879, 6.177, 10.089], [4.292, 2.666, 10.074], [8.653, 9.674, 7.564], [1.986, 7.027, 9.516], [3.051, 3.855, 2.055], [1.851, 6.462, 3.916], [1.37, 4.347, 10.204], [6.424, 2.767, 0.85], [1.576, 1.463, 0.134], [3.975, 6.669, 1.505], [3.725, 0.747, 6.153], [6.481, 4.655, 2.998], [8.886, 0.697, 10.071], [6.773, 1.579, 5.939]]}}, "run_times": ["melt and quench on the learned potential PET-MAD-S 1.6, 6 runs (95 to 104 atoms): 2,023 to 4,549 s each on 16 vCPUs (AMD EPYC, Intel Xeon).", "r²SCAN response to a field in our DFT code, 4 runs (95 to 104 atoms): 25 to 31 s each on one H100."]}